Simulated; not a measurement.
{"formula": "Co3Al2Si3O12", "space_group": "Ia-3d", "property": "electric field gradients and quadrupole couplings", "method": {"name": "r²SCAN+U (U = 2.3 eV on Co)", "program": "dft", "known_error": "In our tests on 74 crystals, none a known magnet or with a U, 83 quadrupole couplings lay typically 10% from the measured ones, but small ones can be far off, and in four salts with nearly degenerate d orbitals Fe's Mössbauer splittings were mostly 1.6 to 3 times too large."}, "notes": ["The gradients are for atoms at rest. Vzz is the tensor's principal value of largest size. A coupling is the size of eQVzz/h, for the isotope's tabulated quadrupole moment Q (Stone, IAEA, INDC(NDS)-0833, 2021).", "The gradients are those of the magnetic state, whose order, uneven filling of the orbitals or slight distortion can give a site a gradient or an asymmetry that the structure's symmetry forbids. Where it makes a site's atoms differ, the largest is given. An NQR line leaves out the hyperfine field of that order, which would split it.", "The remaining notes are on the crystal's structure and ground state.", "In our tests on oxides, the gap in r²SCAN with a U missed measured ones by 0.5 eV on average, and was about as often too wide as too narrow.", "r²SCAN+U can choose the wrong magnetic order, or give one to a crystal that really has none."], "caution": "The crystal's structure or ground state is in some doubt; see the notes after the results.", "values": {"sites": {"Co": {"Vzz_1e21_V_per_m2": -2.61, "asymmetry": 0.12, "isotope": "59Co", "quadrupole_coupling_size_MHz": 26.5, "highest_NQR_line_MHz": 5.67}, "Al": {"Vzz_1e21_V_per_m2": 0.27, "asymmetry": 0.0, "Vzz_axis": "along ⟨111⟩", "isotope": "27Al", "quadrupole_coupling_size_MHz": 0.954, "highest_NQR_line_MHz": 0.286}, "Si": {"Vzz_1e21_V_per_m2": -1.67, "asymmetry": 0.0}, "O": {"Vzz_1e21_V_per_m2": 5.03, "asymmetry": 0.22, "isotope": "17O", "quadrupole_coupling_size_MHz": 3.12, "highest_NQR_line_MHz": 0.926}}}, "structure": {"cell": {"a": 11.456}, "sites": [["Co", "24c", 0.125, 0, 0.25], ["Al", "16a", 0, 0, 0], ["Si", "24d", 0.375, 0, 0.25], ["O", "96h", 0.0339, 0.0514, 0.6528]], "relaxed_in": "r²SCAN+U (U = 2.3 eV on Co)", "starting_structure": "a measured one from the Crystallography Open Database"}, "ground_state": {"method": "r²SCAN+U", "program": "dft", "energy_above_hull_meV_per_atom": 13, "magnetic_order": "antiferromagnetic"}, "notes_on_the_results": {"notes": ["Among the atoms of Al, Vzz lies along 4 different directions.", "By Löwdin's projections, Al's p orbital along the axis of Vzz holds 0.46 electrons, and the two across it 0.43 each on average. These counts move charge from anions to cations, so they compare only between sites with like neighbours, and to about 0.03 electron. In our tests an imbalance of under 0.2 electron followed the gradient poorly.", "The remaining notes are on the crystal's structure and ground state.", "The electrons with a U may settle in several states, and this is the lowest that a search found in this cell."]}, "run_times": {"this_property": ["r²SCAN+U single point with electric field gradients (80 atoms, 4×4×4 k-mesh, spin-polarised): 2.0 min on 16 vCPUs (AMD EPYC).", "r²SCAN+U single point (80 atoms, 4×4×4 k-mesh, spin-polarised): 2.4 min on 16 vCPUs (AMD EPYC).", "Together these used 71 vCPU-minutes."]}}